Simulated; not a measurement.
{"material": "Pm-3m NbO(110) on C2/c Cu₆Sn₅(100)", "family": "joints between two conductors", "design": {"substrate": "Cu6Sn5", "film": "NbO", "fit": 1}, "method": "One abrupt interface between two stoichiometric slabs in vacuum, at 0 K, with the film strained to the substrate. Indices are on the axes of each space group's standard setting. Each crystal was relaxed beforehand in r²SCAN+rVV10 in VASP. The learned potential PET-MAD ranked its faces and endings, and with D3 chose the arrangement, and but for magnetic metals and some other magnets set the film's thinning and inner displacements and each slab's far face, which DFT holds as they are. r²SCAN+rVV10 in our DFT code (PAW, 480 eV, dipole correction) relaxed up to 6 Å on each side of the interface, and the same atoms of each slab alone, for up to three pairs of endings. The values are those of the pair with the highest work of separation less the cost of its two cuts, which is the potential's less what the bare slabs gain in DFT.", "check_against_measurements": {"summary": "The works were compared with published values for 30 pairs. The 6 pairs of solid elements, whose values rest on estimated surface energies, were 0.27 J/m² off (root mean square), but the 24 of a metal on a carbide, nitride or boride, mostly measured as liquid drops and then raised by 28% (the median by which the solid metals' calculated surface energies exceed their liquids' measured surface tensions), were 1.3 J/m² too high on average, and their differences hardly beat predicting none (1.15 against 1.26 J/m²). The work functions of 41 faces, nearly all of elements, were 0.31 eV off, and 0.11 eV too low on average. Works between other compounds, and the distance, are unchecked. About a fifth of the library was added after this comparison: most of its magnets, ordered alloys and semimetals, every crystal of over 24 atoms, and those with Pr, Nd or a noble gas.", "properties": {"work of separation": {"bar": "missed, with an error in a change of 1.18 J/m², against a bar of 0.45 and 1.44 for predicting no change", "least_change_taken_as_resolved": "1.45 J/m²"}, "contact potential": {"bar": "missed, with an error in a change of 0.41 eV, against a bar of 0.30 and 0.82 for predicting no change", "least_change_taken_as_resolved": "0.45 eV"}}}, "warnings": ["Nothing tests how far the two crystals would react in time, or whether this interface could be grown. Other faces, endings or oxygen contents can give very different values."], "caution": "Some of these results are doubtful; see the notes after them.", "substrate": {"formula": "Cu6Sn5", "space_group": "C2/c", "lattice_lengths_A": [10.944, 7.237, 9.824], "face": "(100)", "cells_in_the_ending": 1, "outer_planes_before_relaxing": "Cu₂Sn₂, Cu₂Sn₂ at 1.2 Å, Cu₄Sn₂ at 2.3 Å", "on_the_relaxed_bare_face": "each element's outermost atom lies at a depth of 0.0 Å for Sn and 0.2 Å for Cu", "bare_work_function_eV": 4.51}, "film": {"formula": "NbO", "space_group": "Pm-3m", "lattice_lengths_A": [4.208, 4.208, 4.208], "face": "(110)", "cells_in_the_ending": 1, "outer_planes_before_relaxing": "NbO, NbO at 1.5 Å, Nb₂O₂ at 3.0 Å (the cut goes through a plane of Nb₂O₂, and leaves it partly filled, with NbO)", "on_the_relaxed_bare_face": "each element's outermost atom lies at a depth of 0.0 Å for O and 0.4 Å for Nb", "note": "The lattice lengths are the unstrained crystal's, and the bare levels the strained film's.", "bare_work_function_eV": 2.49}, "fit": "3 cells of NbO(110) on 1 of Cu₆Sn₅(100), with [1-11] along [010], in 71.1 Å² and 138 atoms; the film is strained by −0.7% and −4.7% in the plane and +2.2% along its normal", "values": {"work_of_separation_J_per_m2": 2.08, "shortest_distance_across_A": 2.18, "contact_potential_eV": -2.02}, "standard_errors": {"work_of_separation_J_per_m2": 0.02, "contact_potential_eV": 0.04, "shortest_distance_across_A": 0.13}, "definitions": {"work_of_separation_J_per_m2": "The energy to part the interface into two relaxed slabs, with the film still strained.", "shortest_distance_across_A": "The shortest distance between an atom of the substrate and one of the film.", "contact_potential_eV": "The film's work function less the substrate's, on the bare faces that join.", "standard_errors": "Rough allowances for tied endings, a field in a slab, charge in r²SCAN's bands or a semimetal's gap on the k-mesh. They aren't statistical, and leave out the method's own error."}, "search": ["the learned potential PET-MAD, with D3's dispersion, relaxed 48 placings of 3 pairs of endings, and has a work of separation of 1.98 J/m² for this one", "Cu₆Sn₅ ends, before relaxing and in one cell of its face, in Cu₂Sn₂, Cu₂Sn₂ at 1.2 Å, Cu₄Sn₂ at 2.3 Å", "NbO ends, before relaxing and in one cell of its face, in NbO, NbO at 1.5 Å, Nb₂O₂ at 3.0 Å (the cut goes through a plane of Nb₂O₂, and leaves it partly filled, with NbO)"], "other_endings": ["in the same DFT with Cu₆Sn₅ ending in Cu₂Sn₂, Cu₂Sn₂ at 1.1 Å, Cu₂Sn₂ at 2.2 Å, which ranks 0.01 J/m² behind: contact potential −1.93 eV and work of separation 2.08 J/m², with a bare work function of 4.43 eV for Cu₆Sn₅ and O–Cu nearest across (its joined cell's furthest atom, of Cu, moved 2.93 Å; less sure, for a rearranged joined cell, a rearranged bare slab and the start of a reaction or of mixing)", "in the same DFT with Cu₆Sn₅ ending in Cu₂Sn₂, Cu₄Sn₂ at 1.2 Å, Cu₂Sn₂ at 2.3 Å, which ranks 0.04 J/m² behind: contact potential −2.06 eV and work of separation 2.04 J/m², with a bare work function of 4.56 eV for Cu₆Sn₅ and O–Cu nearest across (its joined cell's furthest atom, of Cu, moved 2.51 Å; less sure, for a rearranged joined cell and a rearranged bare slab)", "another pair of endings ties with the first, in this ranking or in the potential's alone, so its values could have come first"], "bonding": "shortest distance across 2.18 Å (O–Cu, the film's atom first); contacts within 1.17 times their covalent radii and 0.7 Å of both atoms' shortest: O–Cu 1.4 per nm² at 2.18 Å, Nb–Cu 4.2 per nm² at 2.76–3.37 Å, Nb–Sn 22.5 per nm² at 2.85–3.45 Å", "structure": {"cell_A": [[7.237, 0.0, 0.0], [0.0, 9.824, 0.0], [0.0, 0.0, 43.2]], "symbols": "Sn Sn Cu Cu Sn Sn Cu Cu Cu Cu Cu Cu Sn Sn Cu Cu Sn Sn Cu Cu Sn Sn Sn Sn Cu Cu Sn Sn Cu Cu Cu Cu Cu Cu Sn Sn Cu Cu Sn Sn Cu Cu Sn Sn Sn Sn Cu Cu Sn Sn Cu Cu Cu Cu Cu Cu Sn Sn Cu Cu Sn Sn Cu Cu Sn Sn Nb O Nb O Nb Nb O O Nb O Nb Nb O O Nb O Nb Nb O O Nb O Nb O Nb O Nb O Nb Nb O O Nb O Nb Nb O O Nb O Nb Nb O O Nb O Nb O Nb O Nb O Nb Nb O O Nb O Nb Nb O O Nb O Nb Nb O O Nb O Nb O", "substrate_atoms": 66, "positions_from_the_learned_potential_A": [[0.93, 9.19, 7.34], [6.29, 4.27, 7.34], [7.04, 6.81, 7.65], [0.19, 1.9, 7.65], [2.65, 2.72, 8.3], [4.59, 7.64, 8.3], [3.29, 0.07, 8.58], [3.94, 4.99, 8.58], [7.13, 8.18, 9.68], [0.1, 3.28, 9.68], [6.07, 5.74, 9.71], [1.17, 0.83, 9.71], [1.47, 5.64, 9.35], [5.76, 0.72, 9.36], [3.76, 6.35, 10.69], [3.48, 1.44, 10.69], [4.86, 3.68, 10.76], [2.38, 8.59, 10.76], [7.17, 9.6, 11.72], [0.07, 4.7, 11.71], [6.09, 7.15, 11.93], [1.15, 2.24, 11.93], [4.74, 0.23, 12.69], [2.5, 5.14, 12.69], [3.65, 7.62, 12.91], [3.59, 2.71, 12.91], [6.07, 3.63, 13.84], [1.17, 8.54, 13.84], [7.06, 1.01, 13.91], [0.18, 5.92, 13.91], [3.62, 9.01, 15.01], [3.62, 4.09, 15.01], [2.44, 6.55, 15.01], [4.79, 1.64, 15.01], [5.05, 6.55, 15.01], [2.18, 1.64, 15.01], [0.18, 7.18, 16.1], [7.06, 2.26, 16.1], [1.17, 4.56, 16.17], [6.07, 9.47, 16.17], [3.59, 0.57, 17.1], [3.65, 5.48, 17.1], [2.5, 7.96, 17.32], [4.74, 3.04, 17.32], [1.13, 1.04, 18.09], [6.08, 5.94, 18.09], [0.09, 8.39, 18.31], [7.2, 3.48, 18.31], [2.45, 4.45, 19.33], [4.85, 9.36, 19.17], [3.5, 1.9, 19.26], [3.8, 6.77, 19.29], [7.2, 9.78, 20.39], [7.24, 4.92, 20.32], [6.08, 7.39, 20.3], [1.06, 2.41, 20.38], [1.42, 7.2, 20.55], [5.7, 2.76, 20.58], [3.84, 7.47, 21.68], [3.23, 3.0, 21.53], [3.43, 5.14, 23.0], [2.53, 0.25, 21.04], [6.39, 0.99, 22.52], [5.74, 5.8, 22.01], [5.97, 8.4, 22.85], [1.29, 2.12, 23.13], [0.76, 2.09, 35.38], [6.53, 0.66, 35.86], [5.71, 1.22, 34.07], [2.01, 1.25, 34.17], [3.17, 0.47, 32.65], [0.76, 2.1, 32.69], [6.73, 0.51, 32.48], [1.9, 8.69, 32.8], [0.82, 9.43, 31.12], [6.81, 2.91, 31.13], [0.79, 2.08, 29.61], [3.23, 0.42, 29.58], [2.0, 8.63, 29.6], [6.83, 0.44, 29.6], [5.65, 1.26, 28.06], [2.0, 1.27, 28.11], [3.17, 0.47, 26.56], [0.75, 2.11, 26.61], [6.8, 0.44, 26.44], [1.92, 8.69, 26.6], [0.85, 9.39, 24.86], [6.82, 2.94, 25.22], [3.44, 0.25, 23.73], [2.23, 8.45, 23.67], [3.17, 5.37, 35.38], [1.71, 3.93, 35.86], [0.88, 4.5, 34.07], [4.42, 4.52, 34.17], [5.58, 3.74, 32.65], [3.17, 5.38, 32.69], [1.91, 3.78, 32.48], [4.31, 2.14, 32.8], [3.23, 2.88, 31.12], [1.99, 6.19, 31.13], [3.21, 5.35, 29.61], [5.64, 3.7, 29.58], [4.41, 2.08, 29.6], [2.0, 3.71, 29.6], [0.82, 4.52, 28.05], [4.41, 4.54, 28.12], [5.62, 3.74, 26.59], [3.17, 5.37, 26.62], [2.02, 3.7, 26.45], [4.36, 2.13, 26.62], [3.38, 2.86, 24.88], [2.0, 6.17, 25.22], [5.84, 3.54, 23.57], [4.77, 1.8, 23.73], [5.59, 8.64, 35.38], [4.12, 7.2, 35.86], [3.29, 7.77, 34.07], [6.83, 7.79, 34.17], [0.75, 7.02, 32.65], [5.58, 8.65, 32.69], [4.32, 7.05, 32.48], [6.72, 5.42, 32.8], [5.64, 6.15, 31.12], [4.4, 9.46, 31.13], [5.62, 8.63, 29.61], [0.81, 6.97, 29.58], [6.82, 5.35, 29.6], [4.41, 6.99, 29.6], [3.22, 7.79, 28.06], [6.84, 7.8, 28.13], [0.76, 7.03, 26.54], [5.58, 8.63, 26.66], [4.42, 6.97, 26.46], [6.77, 5.41, 26.58], [5.74, 6.14, 24.86], [4.42, 9.37, 25.27], [1.04, 6.82, 23.61], [7.09, 5.17, 23.59]], "relaxed_positions_A": [[0.93, 9.19, 7.34], [6.29, 4.27, 7.34], [7.04, 6.81, 7.65], [0.19, 1.9, 7.65], [2.65, 2.72, 8.3], [4.59, 7.64, 8.3], [3.29, 0.07, 8.58], [3.94, 4.99, 8.58], [7.13, 8.18, 9.68], [0.1, 3.28, 9.68], [6.07, 5.74, 9.71], [1.17, 0.83, 9.71], [1.47, 5.64, 9.35], [5.76, 0.72, 9.36], [3.76, 6.35, 10.69], [3.48, 1.44, 10.69], [4.86, 3.68, 10.76], [2.38, 8.59, 10.76], [7.17, 9.6, 11.72], [0.07, 4.7, 11.71], [6.09, 7.15, 11.93], [1.15, 2.24, 11.93], [4.74, 0.23, 12.69], [2.5, 5.14, 12.69], [3.65, 7.62, 12.91], [3.59, 2.71, 12.91], [6.07, 3.63, 13.84], [1.17, 8.54, 13.84], [7.06, 1.01, 13.91], [0.18, 5.92, 13.91], [3.62, 9.01, 15.01], [3.62, 4.09, 15.01], [2.44, 6.55, 15.01], [4.79, 1.64, 15.01], [5.05, 6.55, 15.01], [2.18, 1.64, 15.01], [0.18, 7.18, 16.1], [7.06, 2.26, 16.1], [1.17, 4.56, 16.17], [6.07, 9.47, 16.17], [3.59, 0.57, 17.1], [3.65, 5.48, 17.1], [2.5, 7.96, 17.32], [4.74, 3.04, 17.32], [1.14, 1.06, 18.08], [6.06, 5.96, 18.06], [0.1, 8.36, 18.32], [7.19, 3.48, 18.33], [2.42, 4.48, 19.38], [4.85, 9.34, 19.2], [3.52, 1.9, 19.27], [3.8, 6.79, 19.3], [7.25, 9.74, 20.35], [7.2, 4.99, 20.27], [6.07, 7.37, 20.34], [1.0, 2.39, 20.4], [1.42, 7.21, 20.65], [5.67, 2.92, 20.68], [3.9, 7.41, 21.7], [3.18, 2.98, 21.5], [3.45, 5.06, 23.07], [2.56, 0.28, 21.09], [6.5, 1.02, 22.39], [5.79, 5.77, 22.11], [6.0, 8.42, 22.95], [1.33, 2.11, 23.25], [0.84, 2.07, 35.46], [6.6, 0.63, 35.94], [5.78, 1.2, 34.15], [2.08, 1.22, 34.25], [3.24, 0.44, 32.73], [0.83, 2.08, 32.77], [6.8, 0.48, 32.55], [1.97, 8.67, 32.88], [0.89, 9.4, 31.19], [6.88, 2.88, 31.21], [0.87, 2.05, 29.69], [3.3, 0.4, 29.65], [2.07, 8.6, 29.68], [6.9, 0.41, 29.68], [5.72, 1.23, 28.16], [2.07, 1.24, 28.2], [3.2, 0.43, 26.63], [0.85, 2.05, 26.67], [6.87, 0.41, 26.57], [2.0, 8.63, 26.69], [0.93, 9.38, 25.0], [6.9, 2.9, 25.31], [3.52, 0.21, 23.77], [2.26, 8.43, 23.8], [3.25, 5.34, 35.46], [1.78, 3.9, 35.94], [0.96, 4.47, 34.15], [4.49, 4.49, 34.25], [5.65, 3.71, 32.73], [3.24, 5.35, 32.77], [1.98, 3.75, 32.55], [4.38, 2.12, 32.88], [3.3, 2.85, 31.19], [2.06, 6.16, 31.21], [3.28, 5.32, 29.69], [5.71, 3.67, 29.65], [4.49, 2.05, 29.68], [2.07, 3.68, 29.68], [0.89, 4.5, 28.15], [4.49, 4.51, 28.2], [5.65, 3.73, 26.63], [3.27, 5.32, 26.68], [2.08, 3.67, 26.6], [4.45, 2.06, 26.72], [3.43, 2.83, 25.07], [2.06, 6.14, 25.32], [5.87, 3.49, 23.67], [4.76, 1.8, 23.84], [5.66, 8.62, 35.46], [4.19, 7.18, 35.94], [3.37, 7.75, 34.15], [6.91, 7.77, 34.25], [0.83, 6.99, 32.73], [5.65, 8.62, 32.77], [4.39, 7.03, 32.55], [6.79, 5.39, 32.88], [5.71, 6.12, 31.19], [4.47, 9.43, 31.21], [5.69, 8.6, 29.69], [0.89, 6.95, 29.65], [6.9, 5.32, 29.68], [4.49, 6.96, 29.68], [3.28, 7.76, 28.16], [6.9, 7.77, 28.21], [0.8, 6.99, 26.61], [5.68, 8.59, 26.74], [4.48, 6.95, 26.6], [6.84, 5.36, 26.68], [5.76, 6.13, 25.03], [4.47, 9.33, 25.37], [1.1, 6.78, 23.68], [7.11, 5.16, 23.74]], "largest_force_eV_per_A": 0.049}, "notes_on_the_results": {"warnings": ["The joined cell has rearranged, moving an atom of Sn in Cu₆Sn₅ by 2.0 Å, and another search could end elsewhere.", "The crystals have begun to react or mix, and the values include that. These atoms have lost at least half of their shortest bonds to their own crystal, and are bonded to the other: 1 Sn of Cu₆Sn₅ (from Cu to Nb).", "Alone, the slab of Cu₆Sn₅ has rearranged, moving an atom of Cu by 2.7 Å. Its bare levels are that slab's, and the work is measured against it."]}, "run_times": ["structure search with the learned potential PET-MAD and D3 (138 atoms): 405 s on 16 vCPUs (AMD EPYC).", "r²SCAN+rVV10 relaxation of a slab in our DFT code, 7 runs (66 to 138 atoms): 98 to 797 s each on 16 vCPUs (Intel Xeon).", "r²SCAN+rVV10 single point of a slab in our DFT code, 3 runs (138 atoms): 192 to 366 s each on 60 vCPUs (AMD EPYC, Intel Xeon).", "r²SCAN+rVV10 single point of a slab in our DFT code, 4 runs (66 to 72 atoms): 83 to 265 s each on 16 vCPUs (Intel Xeon)."]}